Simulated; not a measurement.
{"formula": "CsSiF5", "space_group": "Imm2", "property": "relaxed structure and formation energy", "method": {"name": "r²SCAN", "program": "dft", "known_error": "On oxides and halides in our tests, it missed measured formation enthalpies by 0.07 eV per atom and volumes by 1% on average. Its competing phases and elements may have used any of our builds. Put on one zero, their energies agreed within 0.13 meV per atom in nine of ten, but about one magnetic run in fifty ended in another state."}, "notes": ["A learned potential took the relaxation's first steps, and DFT finished it. No distortion of lower symmetry was looked for, except any that an order of spins or orbitals brings, so the crystal may be unstable against one.", "The hull is built from a list of measured and predicted phases of these elements, in the same method. Most of those were relaxed by a learned potential and then loosely by DFT, which in a few left the potential's cell as it was.", "A label such as F1 counts that element's sites, in the structure's order.", "The formation energy is relative to bcc Cs, diamond Si and F₂ molecules.", "Our list of phases has no other structure of this formula, so none was compared.", "The gap of a halide in r²SCAN is typically 25 to 35% too narrow, by our tests."], "structure": {"cell": {"a": 6.582, "b": 9.123, "c": 5.145}, "sites": [["Cs", "2a", 0, 0, 0], ["Si", "2b", 0, 0.5, 0.1037], ["F", "2b", 0, 0.5, 0.418], ["F", "4c", 0.2738, 0, 0.4747], ["F", "4d", 0, 0.3182, 0.0902]], "relaxed_in": "r²SCAN", "before_relaxation": {"source": "a calculated one from the Alexandria database", "space_group": "Imm2", "cell": {"a": 6.639, "b": 9.186, "c": 5.271}, "sites": [["Cs", "2a", 0, 0, 0], ["Si", "2b", 0, 0.5, 0.0938], ["F", "2b", 0, 0.5, 0.4046], ["F", "4c", 0.2715, 0, 0.4689], ["F", "4d", 0, 0.3172, 0.0778]]}}, "values": {"formation_energy_eV_per_atom": -3.361, "energy_above_hull_meV_per_atom": 51, "cohesive_energy_eV_per_atom": 4.75, "band_gap_eV": 7.55, "gap_is_direct": true, "least_direct_gap_eV": 7.55, "density_g_per_cm3": 2.75, "volume_Å3_per_atom": 22.07, "magnetic_order": "none", "dimensions_of_bonding": 3, "is_polar": true, "nearest_neighbours_Å": {"Si–F": 1.62, "Cs–F": 2.94}, "neighbours": {"Cs": "8 F at 2.94 to 3.32 Å [distorted CsF₈ hexagonal bipyramid]", "Si": "5 F (1 at 1.62, 2 at 1.63 and 2 at 1.66 Å) [SiF₅ trigonal bipyramid]", "F1": "1 Si at 1.62 Å and 2 Cs at 3.32 Å", "F2": "1 Si at 1.63 Å and 2 Cs at 3.04 and 3.25 Å", "F3": "1 Si at 1.66 Å and 1 Cs at 2.94 Å"}, "shortest_distances_of_other_pairs_Å": {"Cs–Si": 3.87}, "lowest_mixture_of_other_formulas": [{"formula": "Cs2SiF6", "space_group": "Fm-3m", "share_of_atoms": 0.643, "formation_energy_eV_per_atom": -3.43, "structure_is_from": "the Materials Project"}, {"formula": "SiF4", "space_group": "I-43m", "share_of_atoms": 0.357, "formation_energy_eV_per_atom": -3.381, "structure_is_from": "the Materials Project"}], "energy_above_that_mixture_meV_per_atom": 51}, "notes_on_the_results": {"notes": ["The relaxed crystal is itself among the listed phases, one from Alexandria.", "No moments survive from a start with parallel spins.", "The band gap is direct, at Γ."]}, "run_times": {"relaxation_and_ground_state": ["The learned potential PET-MAD, first guess at the structure, which DFT may not use (7 atoms): 17 s on 4 vCPUs (AMD EPYC).", "r²SCAN single point, 2 runs (7 atoms): 13 s (72 k-points, spin-polarised) and 13 s (256 k-points) on 4 vCPUs.", "r²SCAN relaxation (7 atoms, 72 k-points, 8 steps): 17 s on 4 vCPUs (AMD EPYC).", "r²SCAN single point with band energies, 2 runs (7 atoms, 72 k-points): 6 s (bands at 12 k-points) and 16 s (bands at 72 k-points) on 4 vCPUs.", "Together these used 5.5 vCPU-minutes."]}}